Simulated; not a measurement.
{"formula": "BiCuS2", "space_group": "Pnma", "property": "point defect", "of": {"defect": "Pb on Bi's site"}, "method": {"name": "HSE06 supercell at one k-point, with the atoms held where r²SCAN+rVV10 left them after a search in PBEsol, and corrected for its size", "program": "VASP 6.6.1, with our DFT code for the band gap and the permittivities, and pydefect 0.10.1 for the correction", "known_error": "Only two deep acceptors' levels were checked, which were 0.06 and 0.13 eV deeper than measured."}, "notes": ["Charges from +1 to −1 were calculated, in a supercell of 64 atoms whose images lie 9.9 Å apart. There, at one mean-value k-point, away from Γ, VASP relaxed ten defect structures with PBEsol, and then, with r²SCAN+rVV10, the best at each charge that the defect held. A relaxation stops, often at its first step in the second functional, once it is predicted to gain under 4 meV more in the first or 8 meV in the second, and that gain is counted. One that runs out of steps may have up to 50 meV left. The size correction (after Kumagai and Oba) uses a static permittivity of 17 to 38 by axis.", "Spin–orbit coupling is left out, and could move a level in the 6p shell of Pb by half an eV or more, though hardly one in its 6s shell.", "Only the nearest neighbours are listed, so longer bonds may be left out.", "The remaining notes are on the crystal's structure and ground state.", "r²SCAN+rVV10 puts Cu's and Ag's filled d levels too high, so such a compound's gap is typically 0.6 to 1.1 eV too narrow, and can close.", "With spin–orbit coupling a gap in r²SCAN+rVV10 is usually too narrow, so it needn't be nearer the real one than the gap without."], "caution": "Some of these results are doubtful; see the notes after them.", "structure": {"cell": {"a": 6.18, "b": 3.891, "c": 14.362}, "sites": [["Bi", "4c", 0.2323, 0.25, 0.0623], ["Cu", "4c", 0.2443, 0.25, 0.8285], ["S", "4c", 0.1389, 0.25, 0.4011], ["S", "4c", 0.377, 0.25, 0.6804]], "relaxed_in": "r²SCAN+rVV10", "starting_structure": "a measured one from the Crystallography Open Database"}, "values": {"host_band_gap_eV": 1.3, "stable_charges": [0, -1], "transition_levels": [{"charges": "0/-1", "above_valence_band_eV": null, "below_conduction_band_eV": null}]}, "ground_state": {"method": "r²SCAN+rVV10", "program": "our DFT code", "energy_above_hull_meV_per_atom": 0, "magnetic_order": "none"}, "notes_on_the_results": {"notes": ["VASP then ran HSE06 on two of the defect's structures and on the perfect cell, with the atoms held. Those are the states that were stable in r²SCAN or might become so, and the hybrid hasn't tested any other charge. The valence-band top is the perfect cell's highest level, moved by r²SCAN's step from its k-point to the true top, and the gap of 1.3 eV is HSE06's by our DFT code. These values leave out spin–orbit coupling, which narrows the ground state's gap by 0.17 eV.", "A carrier is widely spread in the hybrid. In so small a cell its exchange with itself and the size correction then make its level too deep, so that isn't settled. In our tests such acceptors came out 0.15 to 0.35 eV deeper than measured.", "As the Fermi level rises through the gap, the defect's charge goes from 0 to −1. (0/−1) isn't settled, and came out 0.09 eV above the valence-band top and 1.21 eV below the conduction-band bottom. No positive state was found to be stable in the gap.", "Counting from the valence-band top, the study from r²SCAN+rVV10's energies, in the same gap, has (0/−1) shallow, about 0.058 eV from the valence-band top by a hydrogen-like model.", "At a charge of −1, it has 5 S at 2.67 to 3.17 Å, where Bi had 5 S at 2.57 to 3.13 Å. At a charge of 0, with one unpaired electron, it has 5 S at 2.68 to 3.15 Å, where Bi had 5 S at 2.57 to 3.13 Å.", "At a charge of 0 a carrier has a wide orbital, which in so small a cell gains up to 0.09 eV too much by exchange with itself, so it may be bound that much less."]}, "run_times": {"this_property": ["Our DFT code, r²SCAN single point, 2 runs (16 atoms): 7 s (24 k-points) and 14 s (112 k-points) on 4 vCPUs (AMD EPYC).", "Our DFT code, r²SCAN single point with band energies, 2 runs (16 atoms, 80 k-points): 9 s (bands at 52 k-points) and 12 s (bands at 103 k-points) on 16 vCPUs (AMD EPYC).", "Our DFT code, r²SCAN single point with band energies, 2 runs (16 atoms): 16 s (80 k-points, bands at 22 k-points) and 18 s (64 k-points, bands at 4 k-points) on 4 vCPUs (AMD EPYC).", "Our DFT code, HSE06 single point with band energies (16 atoms, 64 k-points, bands at 5 k-points): 2.5 min on 32 vCPUs (AMD EPYC).", "Our DFT code, r²SCAN DFPT Γ-point phonons, permittivity and Born charges with their ground state (16 atoms, 80 k-points, 288-point k-mesh for the density and further k-points of its own for the field's response): 4.0 min on 16 vCPUs (AMD EPYC).", "pydefect, finite-size charge corrections, 10 runs: 2 to 3 s each on 4 vCPUs, summing to 24 s.", "Its runs, timed or not, include those on the perfect crystal, and the semilocal search for the defect's structures."]}}